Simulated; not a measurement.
{"formula": "LuNi0.75Rh0.25O3", "space_group": "Pnma", "property": "random alloy", "of": {"alloy": "LuNi1-xRhxO3", "x": 0.25}, "method": {"name": "r²SCAN+U (U = 2.4 eV on Ni) on a special quasirandom cell of 80 atoms, at 0 K and without the entropy of mixing", "program": "The DFT code, and icet 4.0 for the arrangement", "known_error": "We have no test on such alloys, and in our tests on eight alloys of two metals, the mixing energy missed the measured or fitted one by 17 meV per atom on average, and by 48 in Cu–Au."}, "notes": ["In our tests two codes' mixing energies differed by up to 1.3 meV per atom, which here would be 0.03 eV in the interaction parameter.", "r²SCAN+U can choose the wrong magnetic order for an end member, or give one to a crystal that really has none.", "Spin–orbit coupling is left out, though it is strong on Rh, and can change or remove the moments, and with them the order and any gap.", "The cell holds only 4 Rh atoms, so it is a rough stand-in for a random alloy.", "The distances are means over each shared site's 6 nearest atoms.", "The formation energy is relative to hcp Lu (ferromagnetic in r²SCAN, unlike the real metal; the moments lower that metal by about 25 meV per Lu atom), Ni's fitted energy, fcc Rh and O₂'s fitted energy."], "caution": "Some of these results are doubtful; see the notes after them.", "structure": {"cell": {"a": 5.563, "b": 7.437, "c": 5.131}, "sites": [["Lu", "4c", 0.0809, 0.25, 0.4757], [{"Ni": 0.75, "Rh": 0.25}, "4a", 0, 0, 0], ["O", "4c", 0.457, 0.25, 0.6219], ["O", "8d", 0.1907, 0.56, 0.6868]], "relaxed_in": "r²SCAN+U", "starting_structure": "one between the relaxed LuNiO3 and LuRhO3, both begun in the structure of LuNiO3, which is a measured one from the Crystallography Open Database"}, "values": {"mixing_energy_meV_per_atom": -9.0, "interaction_parameter_eV_per_shared_site": -0.24, "formation_energy_eV_per_atom": -2.494, "net_spin_moment_μB_per_atom": 0.15, "mean_sizes_of_spin_moments_in_atomic_spheres_μB": {"Ni": 1.33, "Rh": 0.46}, "density_g_per_cm3": 9.16, "volume_Å3_per_atom": 10.62, "volume_above_vegards_law_percent": 1.3, "mean_nearest_neighbour_distances_Å": {"Ni–O": 1.99, "Rh–O": 1.99}}, "ground_state": {"method": "r²SCAN+U", "program": "dft", "energy_above_hull_meV_per_atom": 19}, "notes_on_the_results": {"notes": ["The cell has no gap in r²SCAN+U, so HSE06 wasn't run.", "By a learned potential, LuRhO3 would distort in this structure and gain 1 meV per atom. Its energy and volume leave that out, while the alloy's cell was free to distort, so the mixing energy may be too low, and the departure from Vegard's law may be the distortion's.", "Among measured and predicted phases the hull is of LuNiO3 (P2_1/c), Lu2Rh2O7 (Fd-3m), Lu2O3 (Ia-3) and Ni7O8 (Fm-3m), and lies 28 meV per atom below the end members in this structure, from which the mixing energy is taken.", "The mixing energy takes the end members on the cell's own k-points, and would be −9.0 meV per atom with them on their usual meshes. In our tests on small cells of metals, the k-points left errors of up to 4 meV per atom in the mixing energy.", "The cell's spins were started in the ferromagnetic order that was found for LuNiO3, with its ions' orbitals filled as in the end members. No other start was tried, so a lower state may exist, and a real alloy's spins may be disordered. The mixing energy is taken from each end member's own lowest state, which for LuRhO3 has no moments.", "Of its spins, 4 of the 4 on Rh ended against the net moment, and none had turned over.", "The cell comes out as a metal with its U, which suits insulators: a U favours moments, and an order of charges or orbitals that would open a gap can be missed.", "The structure is the supercell's average, in LuNiO3's symmetry, and the atoms lie up to 0.18 Å from its sites. A learned potential took the relaxation's first steps, and DFT finished it."]}, "run_times": {"this_property": ["r²SCAN+U single point, 21 runs (20 atoms): from 13 s (24 k-points, spin-polarised, light settings) to 46 s (48 k-points, spin-polarised) on 4 vCPUs (AMD EPYC), summing to 10 min.", "r²SCAN+U single point, 22 runs (spin-polarised): from 13 s (20 atoms, 96 k-points, light settings) to 87 s (40 atoms, 96 k-points) on 16 vCPUs (AMD EPYC), summing to 14 min.", "r²SCAN+U search for the lowest filling of the orbitals, 4 runs (20 atoms, 12 k-points, spin-polarised, light settings): 22 to 46 s each on 4 vCPUs (AMD EPYC), summing to 2.5 min.", "r²SCAN+U relaxation, 8 runs (spin-polarised): from 15 s (20 atoms, 54 k-points, 6 steps) to 3.6 min (40 atoms, 48 k-points, 12 steps) on 16 vCPUs (AMD EPYC), summing to 9.7 min.", "r²SCAN+U single point, 5 runs (spin-polarised, light settings): from 31 s (20 atoms, 96 k-points) to 2.2 min (40 atoms, 48 k-points) on 16 vCPUs (AMD EPYC), summing to 6.0 min.", "r²SCAN+U single point with band energies, 3 runs (20 atoms, 192 k-points, spin-polarised): from 26 s (bands at 15 k-points) to 43 s (bands at 201 k-points) on 16 vCPUs (AMD EPYC), summing to 1.8 min.", "The learned potential PET-MAD, first guess at the structure, which DFT may not use (20 atoms): 26 s on 4 vCPUs (Intel Xeon).", "r²SCAN single point, 2 runs (20 atoms, 48 k-points, spin-polarised): 32 to 36 s each on 4 vCPUs (AMD EPYC).", "r²SCAN single point (20 atoms, 500 k-points): 36 s on 16 vCPUs (Intel Xeon).", "r²SCAN relaxation, 3 runs (20 atoms): from 6 s (36 k-points, 5 steps) to 14 s (180 k-points, 2 steps) on 16 vCPUs (AMD EPYC), summing to 33 s.", "r²SCAN single point with band energies, 2 runs (20 atoms, 180 k-points): 17 s (bands at 53 k-points) and 22 s (bands at 113 k-points) on 16 vCPUs (AMD EPYC).", "The learned potential PET-OMat, relaxations of the shaken end members, with the choice of their supercell (80 atoms): 41 s on 4 vCPUs (Intel Xeon).", "icet and the learned potential PET-OMat, search for a special quasirandom structure, and its relaxation to start DFT from (80 atoms): 55 s on 4 vCPUs (AMD EPYC).", "r²SCAN+U relaxation (80 atoms, 3×3×3 k-mesh, spin-polarised, 6 steps): 7.9 min on 16 vCPUs (AMD EPYC).", "r²SCAN+U single point, 3 runs (spin-polarised): from 54 s (20 atoms, 500 k-points) to 18 min (80 atoms, 5×5×5 k-mesh) on 16 vCPUs (AMD EPYC), summing to 27 min.", "Together these used 19 vCPU-hours.", "Its runs, timed or not, include those on its pure end members."]}}